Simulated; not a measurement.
{"formula": "TiNbGe", "space_group": "P4/nmm", "property": "Bader charges", "method": {"name": "r²SCAN, with Bader's analysis of the density", "program": "our DFT code", "known_error": "In our tests on over 100 crystals, our DFT code's and VASP's mean charges of an element differed by 0.01 e in the median, and by about 0.3 e at most, in perchlorates, where our DFT code's match a calculation with all the electrons."}, "notes": ["A Bader charge is not an oxidation state: in a salt it's usually smaller, and in an alloy it also counts how the atoms share the space.", "Our own script averages the atoms' charges, and gives any maximum of the density on a bond between two like atoms of a non-metal or metalloid to those atoms.", "Electrons between the atoms, as in an electride, count as an atom's unless the density has a maximum there."], "caution": "The crystal's structure or ground state is in some doubt; see the notes after the results.", "structure": {"origin_choice": 2, "cell": {"a": 3.657, "c": 7.353}, "sites": [["Ti", "2a", 0.75, 0.25, 0], ["Nb", "2c", 0.25, 0.25, 0.3684], ["Ge", "2c", 0.25, 0.25, 0.7354]], "relaxed_in": "r²SCAN", "starting_structure": "a calculated one from the Alexandria database"}, "values": {"mean_charges_e": {"Ti": 0.81, "Nb": 0.81, "Ge": -1.63}, "mean_basin_volumes_Å3": {"Ti": 11.8, "Nb": 16.6, "Ge": 20.8}}, "ground_state": {"method": "r²SCAN", "program": "our DFT code", "energy_above_hull_meV_per_atom": 65, "magnetic_order": "antiferromagnetic"}, "notes_on_the_results": {"notes": ["The remaining notes are on the crystal's structure and ground state.", "The crystal lies 65 meV per atom above another structure of this formula, one from OQMD in space group P-62m.", "DFT often gives a metal weak moments that the real one lacks, so this one's may not be real.", "In its magnetic order, a distortion shifts atoms by up to 0.01 Å, which is averaged out in the structure that is given."]}, "run_times": {"this_property": ["Our DFT code, r²SCAN single point with Bader charges (12 atoms, 500 k-points, spin-polarised): 65 s on 16 vCPUs (Intel Xeon)."]}}